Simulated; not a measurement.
{"formula": "La2Rh2Al3", "space_group": "C2/m", "property": "orbital make-up of the electronic states", "method": {"name": "r²SCAN, with Löwdin's projections of the states", "program": "our DFT code", "known_error": "In our tests on 61 crystals, our DFT code and VASP agreed within 0.05 eV on a centre and 1 point on a share nine times in ten, but another choice of orbitals often changes a share by 10 to 60% of itself, and typically moves a centre by 0.1 eV, or by 0.3 for an early metal's d and 0.7 for a metal's p."}, "notes": ["Our DFT code projects the states on free atoms' orbitals, made orthogonal by Löwdin's method, and our own script averages over energy, so counts and shares are approximate.", "A shell's centre is the mean energy of the middle 80% of its filled states, over all its element's atoms, and its marks are the means around their 10% and 90% points. Its count includes its share of the bonds, so a formally empty shell has one too.", "Energies are from the Fermi level, and states are counted down to −12 eV, or −17 for La 5d and Al 3p. A shell may have gaps between its marks, so its centre is a mean and needn't be a level. Weight in a distant band can pull a mark far out, and the centre too.", "Densities of states are of both spins, and are converged to about 5%, except beside narrow peaks and in dips. Those at the Fermi level are averaged over about 0.1 eV, so beside a steep edge they take in its tail.", "The rest of the states lies in shells that aren't named, such as most elements' outer s, or in no orbital, as between the atoms. Most metals' empty p shells aren't projected on, so their neighbours' counts and shares take in part of that weight.", "The d shell of La is wide enough to take in part of the neighbours' states, so its weight in the filled states and at the Fermi level can be too high.", "The f shell of La is empty in the free atom, so its count is mixed in from other states, and its weight in the filled states and at the Fermi level depends much on the projection."], "values": {"filled_shells": {"La 5d": {"electrons_per_atom": 2.2, "centre_eV": -2.26, "lower_mark_eV": -5.5, "upper_mark_eV": -0.3}, "La 4f": {"electrons_per_atom": 0.2, "centre_eV": -1.72, "lower_mark_eV": -3.9, "upper_mark_eV": -0.2}, "Rh 4d": {"electrons_per_atom": 8.4, "centre_eV": -2.75, "lower_mark_eV": -4.3, "upper_mark_eV": -1.4}, "Al 3p": {"electrons_per_atom": 2.0, "centre_eV": -2.82, "lower_mark_eV": -6.0, "upper_mark_eV": -0.5}}, "states_at_the_fermi_level_per_eV_per_atom": 0.59, "mean_states_per_eV_per_atom_in_ranges_from_the_fermi_level": {"−1.5 to 0 eV": 0.59, "−0.3 to 0 eV": 0.58, "0 to 0.3 eV": 0.57, "0 to 1.5 eV": 0.67}, "shares_at_the_fermi_level_percent": {"La 5d": 39, "Al 3p": 29, "Rh 4d": 18, "La 4f": 4, "the rest": 11}, "states_at_the_fermi_level_per_eV_per_atom_of_its_element": {"La 5d": 0.8, "La 4f": 0.081, "Rh 4d": 0.38, "Al 3p": 0.39}}, "structure": {"cell": {"a": 10.689, "b": 4.193, "c": 7.395, "beta": 118}, "sites": [["La", "4i", 0.3607, 0, 0.2331], ["Rh", "4i", 0.3748, 0, 0.7861], ["Al", "2a", 0, 0, 0], ["Al", "4i", 0.1518, 0, 0.4348]], "relaxed_in": "r²SCAN", "starting_structure": "a calculated one from the Alexandria database"}, "ground_state": {"method": "r²SCAN", "program": "our DFT code", "energy_above_hull_meV_per_atom": 25, "magnetic_order": "none"}, "notes_on_the_results": {"notes": ["Within 1.5 eV of the Fermi level the density of states, per eV and atom and averaged over about 0.1 eV, is highest (0.90) at −1.45 eV. Within 1.5 eV of the Fermi level it is lowest (0.40) at −1.10 eV."]}, "run_times": {"this_property": ["Our DFT code, r²SCAN single point with density of states (7 atoms, 10×10×10 k-mesh, 18×18×18 k-mesh for the density of states): 59 s on 16 vCPUs (AMD EPYC)."]}}